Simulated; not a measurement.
{"formula": "RbCu3S2", "space_group": "C2/m", "property": "infrared spectrum", "method": {"name": "r²SCAN, from the harmonic vibrations at Γ and the Born charges", "program": "dft", "known_error": "In our tests of r²SCAN on 200 measured infrared and Raman lines of 41 crystals, half of the frequencies were within 1.6% and nine in ten within 7%, soft ones worst, but no intensity was compared with a measurement."}, "notes": ["By symmetry, the optical modes are 12Ag + 6Bg, seen in Raman spectra alone; and 5Au + 10Bu, seen in infrared spectra alone.", "Only a few kinds of bond are examined in naming a mode's motion, so it may also stretch others.", "The lines are at their harmonic, transverse frequencies. Stability away from Γ wasn't calculated. Intensities are areas, averaged over directions and for a mole of the formula as it's written. A relative one has the largest as 100, and is null where symmetry forbids the line. Brackets give the direction of the field that is absorbed. Only the main shares of the kinetic energy are given.", "The remaining notes are on the crystal's structure and ground state.", "A real form can lie above another if it is made at high pressure or temperature. DFT can also misrank two forms, as r²SCAN puts rutile above anatase, and hcp Co above bcc.", "r²SCAN puts Cu's and Ag's filled d levels too high, so such a compound's gap is typically 0.6 to 1.1 eV too narrow, and can close."], "structure": {"cell": {"a": 14.586, "b": 3.889, "c": 8.481, "beta": 111.84}, "sites": [["Rb", "4i", 0.1352, 0, 0.0428], ["Cu", "4i", 0.0645, 0, 0.4123], ["Cu", "4i", 0.3098, 0, 0.576], ["Cu", "4i", 0.4077, 0, 0.367], ["S", "4i", 0.1903, 0, 0.6791], ["S", "4i", 0.4749, 0, 0.75]], "relaxed_in": "r²SCAN", "starting_structure": "a calculated one from the Materials Project"}, "values": {"infrared_active_lines": 15, "strongest_line_cm-1": 173, "its_intensity_km_per_mol": 278, "total_intensity_km_per_mol": 727, "highest_polar_longitudinal_frequency_cm-1": 315, "lines": [{"frequency_cm-1": 43, "symmetry": "Au (∥ b)", "relative_intensity": 9, "raman_active": false, "kinetic_energy": "Cu 80%, S 19%"}, {"frequency_cm-1": 48, "symmetry": "Bg", "relative_intensity": null, "raman_active": true, "kinetic_energy": "Cu 64%, S 21%, Rb 15%"}, {"frequency_cm-1": 55, "symmetry": "Ag", "relative_intensity": null, "raman_active": true, "kinetic_energy": "Cu 66%, S 18%, Rb 16%"}, {"frequency_cm-1": 59, "symmetry": "Bu (⊥ b)", "relative_intensity": 3, "raman_active": false, "kinetic_energy": "Cu 95%"}, {"frequency_cm-1": 66, "symmetry": "Bg", "relative_intensity": null, "raman_active": true, "kinetic_energy": "Rb 49%, Cu 42%"}, {"frequency_cm-1": 70, "symmetry": "Ag", "relative_intensity": null, "raman_active": true, "kinetic_energy": "Cu 60%, Rb 28%"}, {"frequency_cm-1": 72, "symmetry": "Bu (⊥ b)", "relative_intensity": 3, "raman_active": false, "kinetic_energy": "Rb 70%, Cu 28%"}, {"frequency_cm-1": 72, "symmetry": "Au (∥ b)", "relative_intensity": 0, "raman_active": false, "kinetic_energy": "Rb 67%, Cu 30%"}, {"frequency_cm-1": 76, "symmetry": "Bg", "relative_intensity": null, "raman_active": true, "kinetic_energy": "Cu 49%, Rb 34%, S 17%"}, {"frequency_cm-1": 83, "symmetry": "Bu (⊥ b)", "relative_intensity": 5, "raman_active": false, "kinetic_energy": "Cu 87%"}, {"frequency_cm-1": 85, "symmetry": "Ag", "relative_intensity": null, "raman_active": true, "kinetic_energy": "Rb 55%, Cu 42%"}, {"frequency_cm-1": 88, "symmetry": "Ag", "relative_intensity": null, "raman_active": true, "kinetic_energy": "Cu 69%, Rb 27%"}, {"frequency_cm-1": 93, "symmetry": "Au (∥ b)", "relative_intensity": 0, "raman_active": false, "kinetic_energy": "Cu 76%, S 19%"}, {"frequency_cm-1": 96, "symmetry": "Ag", "relative_intensity": null, "raman_active": true, "kinetic_energy": "Cu 59%, Rb 29%"}, {"frequency_cm-1": 103, "symmetry": "Ag", "relative_intensity": null, "raman_active": true, "kinetic_energy": "Cu 71%, Rb 25%"}, {"frequency_cm-1": 106, "symmetry": "Bu (⊥ b)", "relative_intensity": 18, "raman_active": false, "kinetic_energy": "Rb 72%, Cu 25%"}, {"frequency_cm-1": 113, "symmetry": "Bg", "relative_intensity": null, "raman_active": true, "kinetic_energy": "Cu 91%"}, {"frequency_cm-1": 118, "symmetry": "Bu (⊥ b)", "relative_intensity": 5, "raman_active": false, "kinetic_energy": "Cu 87%"}, {"frequency_cm-1": 119, "symmetry": "Ag", "relative_intensity": null, "raman_active": true, "kinetic_energy": "Cu 67%, Rb 18%"}, {"frequency_cm-1": 132, "symmetry": "Bu (⊥ b)", "relative_intensity": 0, "raman_active": false, "kinetic_energy": "Cu 76%, S 23%"}, {"frequency_cm-1": 140, "symmetry": "Ag", "relative_intensity": null, "raman_active": true, "kinetic_energy": "Cu 90%"}, {"frequency_cm-1": 173, "symmetry": "Au (∥ b)", "relative_intensity": 100, "raman_active": false, "kinetic_energy": "S 70%, Cu 28%", "motion": "stretches Cu–S"}, {"frequency_cm-1": 198, "symmetry": "Bg", "relative_intensity": null, "raman_active": true, "kinetic_energy": "S 75%, Cu 25%", "motion": "stretches Cu–S"}, {"frequency_cm-1": 228, "symmetry": "Bu (⊥ b)", "relative_intensity": 49, "raman_active": false, "kinetic_energy": "S 68%, Cu 32%", "motion": "stretches Cu–S"}, {"frequency_cm-1": 235, "symmetry": "Bg", "relative_intensity": null, "raman_active": true, "kinetic_energy": "S 71%, Cu 29%", "motion": "stretches Cu–S"}, {"frequency_cm-1": 243, "symmetry": "Ag", "relative_intensity": null, "raman_active": true, "kinetic_energy": "S 67%, Cu 33%", "motion": "stretches Cu–S"}, {"frequency_cm-1": 247, "symmetry": "Au (∥ b)", "relative_intensity": 4, "raman_active": false, "kinetic_energy": "S 70%, Cu 30%", "motion": "stretches Cu–S"}, {"frequency_cm-1": 264, "symmetry": "Bu (⊥ b)", "relative_intensity": 44, "raman_active": false, "kinetic_energy": "S 77%, Cu 23%", "motion": "stretches Cu–S"}, {"frequency_cm-1": 269, "symmetry": "Ag", "relative_intensity": null, "raman_active": true, "kinetic_energy": "S 86%", "motion": "stretches Cu–S"}, {"frequency_cm-1": 287, "symmetry": "Bu (⊥ b)", "relative_intensity": 18, "raman_active": false, "kinetic_energy": "S 72%, Cu 27%", "motion": "stretches Cu–S"}, {"frequency_cm-1": 288, "symmetry": "Ag", "relative_intensity": null, "raman_active": true, "kinetic_energy": "S 83%, Cu 17%", "motion": "stretches Cu–S"}, {"frequency_cm-1": 314, "symmetry": "Bu (⊥ b)", "relative_intensity": 3, "raman_active": false, "kinetic_energy": "S 93%", "motion": "stretches Cu–S"}, {"frequency_cm-1": 322, "symmetry": "Ag", "relative_intensity": null, "raman_active": true, "kinetic_energy": "S 86%", "motion": "stretches Cu–S"}]}, "ground_state": {"method": "r²SCAN", "program": "dft", "energy_above_hull_meV_per_atom": 39, "magnetic_order": "none"}, "notes_on_the_results": {"notes": ["The Born charges, as means over directions and each element's atoms, are 1.43 for Rb, 0.69 for Cu and −1.75 for S. A line's dipole needn't follow from the mean Born charges, since their principal values run from 1.11 to 2.07 for Rb, from 0.17 to 1.11 for Cu and from −2.28 to −1.44 for S.", "The remaining notes are on the crystal's structure and ground state.", "The crystal lies 39 meV per atom above another structure of this formula, one built by analogy with a form of CsCu₃S₂, in space group P-3m1."]}, "run_times": {"this_property": ["r²SCAN DFPT Γ-point phonons, permittivity and Born charges with their ground state (12 atoms, 108 k-points, 525-point k-mesh for the density and further k-points of its own for the field's response): 7.5 min on 16 vCPUs (Intel Xeon)."]}}